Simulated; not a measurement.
{"formula": "Ag2PtCl6", "space_group": "R-3", "property": "refractive index and optical absorption", "method": {"name": "r²SCAN+rVV10 by independent particles, moved to HSE06's gap, without excitons, local fields, phonons or spin–orbit coupling", "program": "dft", "known_error": "In our tests on 54 crystals with direct gaps over 1.2 eV, it missed the refractive index measured below the gap by 3% on average, while Abbe numbers were about a quarter too high, and absorption near the edge was often only half the measured."}, "notes": ["Local fields would lower the index and the absorption most for light polarised perpendicular to its layers. In our tests on four layered semiconductors, that index less the one within the layers was 0.2 to 0.6 too high, so a large birefringence may be half the real one, and a small one many times too small or of the wrong sign. If p, d or f levels of Pt form a band edge, spin–orbit coupling mixes them, which can brighten a weak or forbidden transition, though not one that parity forbids.", "If this gap lies between the filled and the empty d levels of Pt, excitations within that shell can absorb light far below it.", "The onsets share the error of HSE06's gap. We have no test on such crystals, and in our tests on nine compounds of Pd, Pt or Ir without moments, none an oxide, fluoride or chloride, HSE06 missed the measured gap by 0.3 eV on average, either way.", "Coordinates of k are in the reciprocal axes of the conventional cell.", "The remaining notes are on the crystal's structure and ground state.", "r²SCAN+rVV10 puts Cu's and Ag's filled d levels too high, so such a compound's gap is typically 1 to 2 eV too narrow, and can close."], "values": {"refractive_index_at_long_wavelengths": 2.2, "electronic_permittivity": 4.86, "refractive_index_at_589_nm": 2.35, "refractive_index_at_589_nm_by_polarisation": {"across c": 2.39, "along c": 2.27}, "birefringence_at_long_wavelengths": 0.088, "birefringence_at_589_nm": 0.118, "abbe_number": 8.4, "onset_of_direct_absorption_at_1_per_μm_eV": 2.88, "onset_above_band_gap_eV": 0.1, "onset_of_direct_absorption_at_10_per_μm_eV": 3.05, "direct_absorption_at_589_nm_per_μm": 0, "efficiency_of_an_ideal_solar_cell_0.5_μm_thick_by_direct_absorption_percent": 5.8}, "structure": {"cell": {"a": 6.539, "c": 16.133}, "sites": [["Ag", "6c", 0, 0, 0.2823], ["Pt", "3a", 0, 0, 0], ["Cl", "18f", 0.0448, 0.3124, 0.0826]], "relaxed_in": "r²SCAN+rVV10", "starting_structure": "a calculated one, made by putting other elements into a structure from the Materials Project or the Crystallography Open Database and relaxing it with the learned potential PET-OMat"}, "ground_state": {"method": "r²SCAN+rVV10", "program": "dft", "energy_above_hull_meV_per_atom": 0, "magnetic_order": "none"}, "notes_on_the_results": {"notes": ["Every transition is moved up by 1.11 eV, which makes the least direct gap 2.86 eV, as in HSE06. The band gap in HSE06 is 2.78 eV, and without phonons nothing is absorbed between the two.", "The transition across r²SCAN+rVV10's least direct gap, at the zone-boundary point k = (0, 0.5, 1), is forbidden or nearly so: its Kane energy 2|p|²/m is under 0.01 eV. The first transition at that point whose mean Kane energy is 1 eV or more lies 2.72 eV higher.", "The polarisations' onsets lie close together: their spread, from where one reaches 1 per μm to where all do, is 0.04 eV.", "Up to 10 eV, the mean ε₂, smoothed by 0.1 eV, has 5 peaks, of which the lowest in energy and the most prominent are 3.9 at 3.5 eV, 4.8 at 5.2 eV, 5.8 at 7.0 eV and 4.7 at 9.4 eV.", "Sunlight (AM1.5G) offers 3.2 mA/cm² above the band gap of 2.78 eV, of which a film 500 nm thick on a mirror, with no reflection at its front, absorbs 2.5 by direct transitions. With only the radiative loss of a perfect absorber with that gap, a film's efficiency would be 5.8%."]}, "run_times": {"this_property": ["HSE06 single point with band energies (9 atoms, 4×4×4 k-mesh, bands at 2 k-points): 27 s on 16 vCPUs (Intel Xeon).", "r²SCAN+rVV10 single point with independent-particle optics (9 atoms, 98 k-points, 92 bands, k·p interpolation between the k-points): 50 s on 4 vCPUs (Intel Xeon).", "r²SCAN+rVV10 single point with independent-particle optics (9 atoms, 98 k-points, 1 k-point for the optics, 21 empty bands): 27 s on 4 vCPUs (Intel Xeon).", "Together these used 12 vCPU-minutes."]}}